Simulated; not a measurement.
{"formula": "Bi7Ta3O18", "space_group": "P1", "property": "point defect", "of": {"defect": "interstitial H"}, "method": {"name": "r²SCAN supercell at one k-point, searched from several starting structures in PBEsol, corrected for its size, and set against HSE06's band edges", "program": "VASP 6.6.1, with our DFT code for the band edges and the permittivity, and pydefect 0.10.1 for the correction", "known_error": "Hydrogen's levels were 0.07 eV from measured ones on average in eight semiconductors, though in wide gaps it came out deep where a shallow state is also seen; formation energies were 0.5 eV off for Schottky and Frenkel pairs, nearly all in halides, and a like calculation of neutral oxygen vacancies was 0.8 eV off."}, "notes": ["Charges from +1 to −1 were calculated, in a supercell of 112 atoms whose images lie 10.1 Å apart. There, at one mean-value k-point, away from Γ, VASP relaxed twelve defect structures with PBEsol, and then, with r²SCAN, the best at each charge that the defect held. A relaxation stops, often at its first step in the second functional, once it is predicted to gain under 4 meV more in the first or 8 meV in the second, and that gain is counted. One that runs out of steps may have up to 50 meV left. The size correction (after Kumagai and Oba) uses a static permittivity of 36 to 100 by axis.", "Only its likeliest places were calculated, so a lower one may have been missed. Only the nearest neighbours are listed, so longer bonds may be left out. In such a compound of Bi and Ta, HSE06's gap may be too wide as well as too narrow, and the levels' depths err with it. The edges' error also passes into the formation energies of charged states, and of those with a shallow or localised carrier.", "The remaining notes are on the crystal's structure and ground state.", "With spin–orbit coupling a gap in r²SCAN is usually too narrow, so it needn't be nearer the real one than the gap without."], "caution": "The crystal's structure or ground state is in some doubt; see the notes after the results.", "values": {"host_band_gap_eV": 3.66, "stable_charges": [1, -1], "transition_levels": [{"charges": "+1/-1", "above_valence_band_eV": 2.73, "below_conduction_band_eV": 0.94}], "formation_energy_with_fermi_level_at_valence_band_top_eV": {"+1": -1.36, "-1": 4.1}, "formation_energy_with_fermi_level_in_mid_gap_eV": 0.47, "growth_for_these_energies": {"favours_the_defect": "most", "chemical_potentials_from_elements_at_0_K_eV": {"H": -0.71}, "in_equilibrium_with": ["H₂ gas at 1000 K and 1 bar"]}}, "structure": {"cell": {"a": 6.655, "b": 7.613, "c": 16.687, "alpha": 103.15, "beta": 94.23, "gamma": 90.06}, "sites": [["Bi", "1a", 0, 0, 0], ["Bi", "1a", 0.0025, 0.4811, 0.9764], ["Bi", "1a", 0.132, 0.0336, 0.5845], ["Bi", "1a", 0.1297, 0.5413, 0.6197], ["Bi", "1a", 0.2998, 0.9045, 0.7992], ["Bi", "1a", 0.3573, 0.3889, 0.7959], ["Bi", "1a", 0.4681, 0.7556, 0.016], ["Bi", "1a", 0.4751, 0.2534, 0.0173], ["Bi", "1a", 0.6162, 0.8046, 0.616], ["Bi", "1a", 0.6292, 0.2927, 0.5884], ["Bi", "1a", 0.669, 0.0984, 0.2009], ["Bi", "1a", 0.7206, 0.5939, 0.1897], ["Bi", "1a", 0.9013, 0.7033, 0.4116], ["Bi", "1a", 0.9587, 0.2159, 0.4048], ["Ta", "1a", 0.1915, 0.8427, 0.188], ["Ta", "1a", 0.1952, 0.341, 0.1902], ["Ta", "1a", 0.418, 0.4611, 0.4167], ["Ta", "1a", 0.4237, 0.9566, 0.4119], ["Ta", "1a", 0.828, 0.6462, 0.7936], ["Ta", "1a", 0.8334, 0.1417, 0.7908], ["O", "1a", 0.1228, 0.579, 0.7598], ["O", "1a", 0.1276, 0.1781, 0.7781], ["O", "1a", 0.1179, 0.505, 0.434], ["O", "1a", 0.1239, 0.9272, 0.4443], ["O", "1a", 0.1348, 0.5978, 0.2007], ["O", "1a", 0.1625, 0.3143, 0.0606], ["O", "1a", 0.1655, 0.739, 0.0616], ["O", "1a", 0.2421, 0.0777, 0.1605], ["O", "1a", 0.2882, 0.8222, 0.6656], ["O", "1a", 0.303, 0.9275, 0.2993], ["O", "1a", 0.3086, 0.9812, 0.9652], ["O", "1a", 0.3179, 0.3677, 0.2978], ["O", "1a", 0.316, 0.4717, 0.9347], ["O", "1a", 0.333, 0.3243, 0.6473], ["O", "1a", 0.3575, 0.2192, 0.4375], ["O", "1a", 0.4568, 0.9779, 0.5372], ["O", "1a", 0.4601, 0.563, 0.5369], ["O", "1a", 0.4711, 0.6983, 0.3952], ["O", "1a", 0.4912, 0.3664, 0.156], ["O", "1a", 0.4913, 0.7872, 0.1577], ["O", "1a", 0.5472, 0.1005, 0.8026], ["O", "1a", 0.553, 0.7032, 0.8035], ["O", "1a", 0.6449, 0.0378, 0.0725], ["O", "1a", 0.6947, 0.0068, 0.4012], ["O", "1a", 0.6992, 0.4034, 0.4058], ["O", "1a", 0.7378, 0.5294, 0.0644], ["O", "1a", 0.7766, 0.5397, 0.6687], ["O", "1a", 0.7744, 0.1382, 0.6723], ["O", "1a", 0.798, 0.41, 0.8208], ["O", "1a", 0.8812, 0.7813, 0.5385], ["O", "1a", 0.8872, 0.8817, 0.764], ["O", "1a", 0.9038, 0.1604, 0.912], ["O", "1a", 0.9113, 0.8939, 0.197], ["O", "1a", 0.9153, 0.2987, 0.2016], ["O", "1a", 0.9311, 0.7474, 0.9066], ["O", "1a", 0.9693, 0.2572, 0.533]], "relaxed_in": "r²SCAN", "starting_structure": "a measured one from the Crystallography Open Database"}, "ground_state": {"method": "r²SCAN", "program": "our DFT code", "energy_above_hull_meV_per_atom": 3, "magnetic_order": "none"}, "notes_on_the_results": {"notes": ["Aligned by the mean electrostatic potential, HSE06's valence-band top lies 0.47 eV below r²SCAN's, and its conduction-band bottom 0.21 eV above r²SCAN's, whose gap is 2.98 eV with the supercell's settings. These values leave out spin–orbit coupling, which narrows the ground state's gap by 0.33 eV. Unless it is said below, a deep level stays put while those edges move, so its depth changes by that edge's shift.", "The level (+1/−1) takes more than one electron at once (negative U), and there the charge 0 lies 0.45 eV higher with its electron self-trapped (and its self-interaction taken out).", "At a charge of +1, it has 1 O at 0.97 Å. At a charge of −1, it has 1 Bi at 1.86 Å and 1 O at 2.22 Å.", "The following capture's numbers are only for information, and aren't settled, since one of its two states is never stable. At a charge of 0 the defect can capture a hole from the valence-band top, which frees 3.18 eV. The atoms then move, by 4.3 amu^½ Å in mass-weighted distance, and give 1.32 eV to phonons, so the emission peaks at 1.86 eV. Of that relaxation, 0.22 eV is the correction for the cell's size, mostly for the ions' polarisation beyond it. The motion and its forces are only those within the cell. By the forces that set off that motion, the phonons' mean energy is 39 meV, and so the Huang–Rhys factor is 34. That makes the band 0.53 eV wide at half its height in the cold, and 0.67 eV at 300 K. The two states' parabolas cross 0.66 eV up, which is the classical barrier to capture without light. Any error in HSE06's gap passes into these energies. This capture is at the level (+1/0), 3.18 eV above the valence-band top and 0.48 eV below the conduction-band bottom. That isn't among the levels above, since the state at a charge of 0 misses being stable by 0.45 eV where it comes nearest. In that state the electron traps itself. 58% of its orbital is on one Bi, with 12% on one O nearby. The Bi's 5 bonds to O, of 2.09 to 2.59 Å, lengthen by between 0.02 and 0.50 Å.", "With the Fermi level at the valence-band top, the formation energy is 1.82 eV at a charge of 0. By these runs that charge is never stable.", "H₂ is taken as no richer than at 1000 K and 1 bar, and all else is at 0 K. Steam and hydrogen's other gaseous compounds are counted only as solids at 0 K, so in a crystal that hydrogen reduces easily the true formation energy is higher. With the Fermi level less than 1.36 eV above the valence-band top its energy is below zero, so it would form until it had pushed the Fermi level back.", "The remaining notes are on the crystal's structure and ground state.", "The ground state's band edges weren't searched for again with spin–orbit coupling, so its gap with that may be too wide.", "Without spin–orbit coupling, a wide gap in r²SCAN of an oxide of Bi is typically within about 10% of the measured edge of absorption."]}, "run_times": {"this_property": ["Our DFT code, r²SCAN single point (56 atoms, 12 k-points): 28 s on 16 vCPUs (AMD EPYC).", "Our DFT code, HSE06 single point with band energies (56 atoms, 9 k-points, bands at 3 k-points): 6.4 min on 32 vCPUs (AMD EPYC).", "Our DFT code, r²SCAN single point with band energies (56 atoms, 32 k-points, bands at 4 k-points): 45 s on 16 vCPUs (AMD EPYC).", "Our DFT code, r²SCAN DFPT Γ-point phonons, permittivity and Born charges with their ground state (56 atoms, 12 k-points, further k-points of its own for the field's response): 12 min on 16 vCPUs (AMD EPYC).", "pydefect, finite-size charge corrections, 19 runs: 2 to 7 s each on 4 vCPUs (AMD EPYC), summing to 65 s.", "Its runs, timed or not, include those on the perfect crystal, and any on an element, but not those behind its hull of competing phases."]}}